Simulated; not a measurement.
{"formula": "NaSr2CeF8", "space_group": "I-4m2", "property": "effective masses", "method": {"name": "r²SCAN+U without spin–orbit coupling or phonons, as the bare bands' conductivity masses, averaged over each edge's carriers at 300 K", "program": "The DFT code and BoltzTraP2 26.3.1"}, "notes": ["A carrier's mass is the harmonic mean over directions.", "The distance to the next band is the least at one k-point, among the states within 0.1 eV of the edge.", "The masses are averaged over magnetic domains.", "A density-of-states mass is that of one band with both spins which would hold as many carriers.", "The moments are held in their order, which a real crystal may have lost at 300 K. Another order, even of nearly the same energy, can halve or double a heavy mass.", "Values are capped at 50 mₑ. A heavier mass is only rough, and the interpolation's noise can make it far too light.", "These masses can depend strongly on the U, and with the same U two codes differed by a quarter in one of our tests. Real carriers in such a crystal may hop as small polarons, which are left out.", "Coordinates of k are in the reciprocal axes of the conventional cell.", "The remaining notes are on the crystal's structure and ground state.", "In our tests on UO₂, CeO₂ and CeF₃, the gap in r²SCAN+U was about 1 to 3 eV too narrow (against the measured gaps in Chen and Kaltsoyannis, J. Phys. Chem. C 126, 11426, 2022; Lukens et al., Chemical Science, 2023; and Itoh et al., Journal of Luminescence, 2009).", "r²SCAN+U can choose the wrong magnetic order, or give one to a crystal that really has none."], "caution": "Some of these results are doubtful; see the notes after them.", "structure": {"cell": {"a": 5.718, "c": 11.411}, "sites": [["Na", "2a", 0, 0, 0], ["Sr", "2b", 0, 0, 0.5], ["Sr", "2c", 0, 0.5, 0.25], ["Ce", "2d", 0, 0.5, 0.75], ["F", "16j", 0.243, 0.2551, 0.6285]], "relaxed_in": "r²SCAN+U (U = 1 eV on Ce)", "starting_structure": "a calculated one from the Alexandria database"}, "values": {"electron_mass_mₑ": "over 50", "electron_masses_by_direction_mₑ": {"in the ab plane": "over 50", "along c": "over 50"}, "electron_density_of_states_mass_mₑ": 43, "effective_density_of_conduction_states_at_300_K_per_cm3": 7e+21, "conduction_bottom_at": "zone-boundary point k = (0.5, 0.5, 0)", "distance_to_the_next_conduction_band_of_its_spin_eV": 0.0, "distance_to_the_conduction_bottom_of_the_other_spin_eV": 0.84, "hole_mass_mₑ": "over 50", "hole_masses_by_direction_mₑ": {"in the ab plane": "over 50", "along c": "over 50"}, "hole_density_of_states_mass_mₑ": 25, "effective_density_of_valence_states_at_300_K_per_cm3": 3.1e+21, "valence_top_at": "zone-boundary point k = (0, 0, 1)", "distance_to_the_next_valence_band_of_its_spin_eV": "over 3", "distance_to_the_valence_top_of_the_other_spin_eV": "over 3"}, "ground_state": {"method": "r²SCAN+U", "program": "dft", "energy_above_hull_meV_per_atom": 17, "magnetic_order": "ferromagnetic", "kind_of_order_is_decided_in_this_method": false}, "notes_on_the_results": {"notes": ["The conduction band comes within 0.02 eV of its bottom at the zone-boundary point k = (0, 0, 1) too.", "Electrons, whose edge lies at the zone-boundary point k = (0.5, 0.5, 0): 650 mₑ in the ab plane and 1800 along c, with a harmonic mean of 820. Their band comes within 0.02 eV of that edge at the zone-boundary point k = (0, 0, 1), where the gap counts as direct. Their density-of-states mass, that of one band with both spins which would hold as many carriers as all their valleys do, is 42.8 mₑ. At the edge's own wavevector, the next band of its spin lies 0.01 eV higher. Among the states within 0.1 eV of the edge, that vertical distance falls to zero. The other spin's edge lies about 0.84 eV higher.", "Holes, whose edge lies at the zone-boundary point k = (0, 0, 1): 290 mₑ in the ab plane and over 100000 along c, with a harmonic mean of 440. Their density-of-states mass, that of one band with both spins which would hold as many carriers as all their valleys do, is 25.0 mₑ. At the edge's own wavevector, the next band of its spin lies 4.41 eV lower. Among the states within 0.1 eV of the edge, that vertical distance is no smaller. The other spin's edge lies about 4.41 eV lower.", "HSE06 puts the valence top at zone-boundary point k = (0.5, 0.5, 0), so the holes' masses may differ from these.", "The gap of these bands, 2.03 eV, is well under HSE06's, 4.25, so their edges may be other states than the real ones, or have other shapes.", "The conduction band may be cerium's 4f, which r²SCAN misplaces.", "The remaining notes are on the crystal's structure and ground state.", "The magnetic order is undecided, since the lowest states are too close to rank with confidence.", "An order of the f orbitals strains the crystal by up to 0.5% and shifts atoms by up to 0.02 Å, which is averaged out in the structure that is given."], "on_the_method": {"known_error": "We have no test on magnets or on bands as narrow as its electrons' and holes', whose masses depend strongly on the functional and the U, and whose real carriers often hop as small polarons."}}, "run_times": {"this_property": ["r²SCAN+U single point with band energies, 4 runs (12 atoms, 256 k-points, spin-polarised): from 26 s (bands at 40 k-points) to 63 s (bands at 320 k-points) on 16 vCPUs, summing to 2.9 min.", "BoltzTraP2, band interpolation and Boltzmann transport (12 atoms, 4 bands, 48 irreducible k-points): 4 s on 4 vCPUs (Intel Xeon).", "Together these used 47 vCPU-minutes."]}}